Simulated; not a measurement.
{"formula": "Ba3Si6O9N4", "space_group": "P3", "property": "Pockels effect", "method": {"name": "r²SCAN perturbation theory for χ⁽²⁾, the Raman tensors, the Born charges and the vibrations at Γ, in a clamped cell at 0 K and at low optical frequency", "program": "The DFT code for χ⁽²⁾, the Raman tensors and the refractive indices for the vibrations, the Born charges and the clamped permittivity for the crystal's structure, with our own scripts for combining those by Veithen, Gonze and Ghosez's formula", "known_error": "In our tests on ten bulk crystals with gaps over 1.5 eV in r²SCAN, a main entry was typically 16% from the measured one and 0.6 to 1.3 times it, but three or four times off against films of AlN and GaN, and other entries were rougher."}, "notes": ["r is in Voigt's notation, with x along a and z along c. Symmetry gives the entries that aren't listed, and all change sign in the inverted crystal.", "Each largest value is over all polarisations of the light and directions of the field. The field's sense, which isn't given, is the one that makes r positive, and its parts' signs follow that.", "A field E changes the refractive index n by −n³rE/2.", "The remaining notes are on the crystal's structure and ground state.", "The gap in r²SCAN is typically 20 to 30% too narrow, by our tests."], "values": {"largest_r_pm_per_V": 0.51, "largest_n3r_pm_per_V": 2.81, "largest_n3r_over_the_permittivity_along_the_field_pm_per_V": 0.32, "of_the_largest_r": {"light_polarised": "at θ = 59° from z and φ = −17° from x", "field": "at θ = 66° from z and φ = 153° from x", "electrons_part_pm_per_V": 0.07, "ions_part_pm_per_V": 0.44, "clamped_permittivity_along_the_field": 8.94, "vibrations_that_give_most": [{"frequency_cm-1": 142, "part_pm_per_V": 0.28, "kinetic_energy": "72% on O, 15% on Ba and 13% on Si"}, {"frequency_cm-1": 290, "part_pm_per_V": 0.16, "kinetic_energy": "80% on O and 14% on Si"}]}, "r_pm_per_V": {"r51": 0.33, "r13": -0.28, "r22": 0.2, "r11": 0.11, "r41": 0.06, "r33": 0.0}, "electrons_parts_pm_per_V": {"r51": 0.05, "r13": 0.04, "r22": 0.14, "r11": -0.11, "r41": 0.0, "r33": 0.03}, "ions_parts_pm_per_V": {"r51": 0.28, "r13": -0.32, "r22": 0.06, "r11": 0.22, "r41": 0.06, "r33": -0.02}, "refractive_indices_for_light_polarised": {"across c": 1.777, "along c": 1.757}}, "structure": {"cell": {"a": 7.256, "c": 6.796}, "sites": [["Ba", "1a", 0, 0, 0], ["Ba", "1b", "1/3", "2/3", 0.1277], ["Ba", "1c", "2/3", "1/3", 0.1891], ["Si", "3d", 0.0403, 0.7868, 0.4843], ["Si", "3d", 0.451, 0.0738, 0.6962], ["O", "3d", 0.0097, 0.7205, 0.257], ["O", "3d", 0.1188, 0.4107, 0.5447], ["O", "3d", 0.3924, 0.016, 0.9226], ["N", "1a", 0, 0, 0.5333], ["N", "3d", 0.4251, 0.2942, 0.6319]], "relaxed_in": "r²SCAN", "starting_structure": "a calculated one from the Materials Project"}, "ground_state": {"method": "r²SCAN", "program": "dft", "energy_above_hull_meV_per_atom": 0, "magnetic_order": "none"}, "notes_on_the_results": {"notes": ["The electrons' response keeps r²SCAN's own gap, which is about 5.1 eV on its k-mesh, though a mesh can miss the band edges. The cell is clamped, as above its acoustic resonances, so the part that a piezoelectric strain adds is left out.", "The product n³r is largest for about the same light and field as r.", "The ratio of n³r to the clamped permittivity along the field is largest for about the same light and field as r.", "The structure was relaxed with older ones. The vibrations and the Born charges have the older ones too."]}, "run_times": {"this_property": ["r²SCAN DFPT Γ-point phonons, permittivity and Born charges with their ground state (22 atoms, 4×4×4 k-mesh, further k-points of its own for the field's response): 48 s on 16 vCPUs (AMD EPYC).", "r²SCAN DFPT Raman tensors and χ⁽²⁾ with their ground state (22 atoms, 3×3×3 k-mesh, further k-points of its own for the field's response): 56 s on 16 vCPUs (Intel Xeon).", "Together these used 28 vCPU-minutes."]}}